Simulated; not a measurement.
{"formula": "C15H10BBrF2N2", "space_group": "P-1", "property": "effective masses", "method": {"name": "r²SCAN+rVV10 without spin–orbit coupling or phonons, as the bare bands' conductivity masses, averaged over each edge's carriers at 300 K", "program": "The DFT code and BoltzTraP2 26.3.1"}, "notes": ["A carrier's mass is the harmonic mean over directions.", "The distance to the next band is the least at one k-point, among the states within 0.1 eV of the edge.", "Values are capped at 50 mₑ. A heavier mass is only rough, and the interpolation's noise can make it far too light.", "Coordinates of k are in the reciprocal axes of the conventional cell."], "caution": "The crystal's structure or ground state is in some doubt; see the notes after the results.", "structure": {"cell": {"a": 7.64, "b": 7.664, "c": 11.602, "alpha": 82.66, "beta": 76.3, "gamma": 75.48}, "sites": [["C", "2i", 0.0266, 0.4981, 0.2624], ["C", "2i", 0.0396, 0.3111, 0.0984], ["C", "2i", 0.0352, 0.0729, 0.6325], ["C", "2i", 0.0382, 0.3214, 0.7089], ["C", "2i", 0.047, 0.7621, 0.9696], ["C", "2i", 0.0644, 0.5773, 0.811], ["C", "2i", 0.1752, 0.3877, 0.3081], ["C", "2i", 0.177, 0.0257, 0.6956], ["C", "2i", 0.1802, 0.181, 0.7436], ["C", "2i", 0.2492, 0.1993, 0.3063], ["C", "2i", 0.2388, 0.7213, 0.948], ["C", "2i", 0.2579, 0.5398, 0.7909], ["C", "2i", 0.346, 0.6103, 0.8595], ["C", "2i", 0.371, 0.153, 0.3826], ["C", "2i", 0.3727, 0.3132, 0.4283], ["H", "2i", -0.0112, -0.0133, 0.5856], ["H", "2i", -0.0336, 0.8484, 0.0393], ["H", "2i", 0.1894, 0.2844, 0.0789], ["H", "2i", 0.2129, 0.1087, 0.257], ["H", "2i", 0.2648, 0.8929, 0.7038], ["H", "2i", 0.2731, 0.194, 0.7974], ["H", "2i", 0.3414, 0.4593, 0.7188], ["H", "2i", 0.4483, 0.0192, 0.4036], ["H", "2i", 0.451, 0.3327, 0.49], ["H", "2i", 0.4956, 0.5815, 0.8423], ["B", "2i", 0.2231, 0.6542, 0.4066], ["N", "2i", 0.0475, 0.7514, 0.3603], ["N", "2i", 0.2566, 0.4534, 0.3835], ["Br", "2i", 0.3565, 0.824, 0.0407], ["F", "2i", 0.2001, 0.6747, 0.5271], ["F", "2i", 0.3737, 0.7259, 0.3441]], "relaxed_in": "r²SCAN+rVV10", "starting_structure": "a measured one from the Crystallography Open Database"}, "values": {"electron_mass_mₑ": 3.9, "electron_masses_by_direction_mₑ": {"along b": 1.5, "at 12° from [101]": 17, "at 25° from [10−1]": 38}, "electron_density_of_states_mass_mₑ": 6.5, "effective_density_of_conduction_states_at_300_K_per_cm3": 4.2e+20, "conduction_bottom_at": "zone-boundary point k = (0.5, 0, 0.5)", "distance_to_the_next_conduction_band_eV": 0.04, "hole_mass_mₑ": 5.2, "hole_masses_by_direction_mₑ": {"at 4° from [1−10]": 1.9, "at 6° from [110]": 19, "at 4° from the normal to the ab plane": "over 50"}, "hole_density_of_states_mass_mₑ": 7.1, "effective_density_of_valence_states_at_300_K_per_cm3": 4.8e+20, "valence_top_at": "zone-boundary point k = (0.5, 0, 0)", "distance_to_the_next_valence_band_eV": 0.03}, "ground_state": {"method": "r²SCAN+rVV10", "program": "dft", "energy_above_hull_meV_per_atom": 249, "magnetic_order": "none"}, "notes_on_the_results": {"notes": ["The valence band comes within 0.02 eV of its top at the zone-boundary point k = (0.5, 0, 0.5) too.", "Holes, whose edge lies at the zone-boundary point k = (0.5, 0, 0): 1.95 mₑ at 4° from [1−10], 18.7 at 6° from [110] and 94 at 4° from the normal to the ab plane, with a harmonic mean of 5.21. Their band comes within 0.02 eV of that edge at the zone-boundary point k = (0.5, 0, 0.5), where the gap counts as direct. Their density-of-states mass, with all bands and valleys, is 7.15 mₑ. At the edge's own wavevector, the next band lies 0.07 eV lower. Among the states within 0.1 eV of the edge, that vertical distance falls to about 0.03 eV.", "The remaining notes are on the crystal's structure and ground state.", "Its volume ends 8% smaller than in the measured structure from which it began. The calculation leaves out thermal and zero-point expansion.", "In our tests on crystals of molecules, so narrow a gap in r²SCAN+rVV10 was typically 25 to 40% narrower than HSE06's, which may itself be too narrow."], "on_the_method": {"known_error": "We have no test on crystals of molecules or on bands as narrow as its electrons' and holes', whose masses depend strongly on the functional, and whose real carriers often hop as small polarons."}}, "run_times": {"this_property": ["r²SCAN+rVV10 single point with band energies, 5 runs (62 atoms, 18 k-points): from 6 s (bands at 1 k-point) to 47 s (bands at 295 k-points) on 16 vCPUs, summing to 2.4 min.", "BoltzTraP2, band interpolation and Boltzmann transport (62 atoms, 4 bands, 315 irreducible k-points): 2 s on 4 vCPUs (Intel Xeon).", "Together these used 38 vCPU-minutes."]}}